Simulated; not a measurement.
{"property": "formation energy and charge levels of a defect in a 2D semiconductor or insulator", "host": "monolayer GaTe (GaSe type)", "formula": "GaTe", "defect": "Ge on a site of Te", "symbol": "Ge_Te", "series": ["Atoms on a site of Te, in monolayer GaTe, with what is put in changing", "Monolayers with Ge on the site of an anion, with the host changing"], "method": "Plane-wave PAW DFT in our DFT code, on a free-standing monolayer that repeats only in its plane, with no symmetry and no vibrations. r²SCAN+rVV10 made 82 rough relaxations in a cell of 36 sites at one k-point, from different sites, remade bonds, random moves and net spins, and from the lowest neutral shapes among 120 relaxations in a learned potential. The search had no starts from the learned potential PET-MAD. In 3,051 other cases its starts gave a neutral form over 0.1 eV (4% of a typical gap) below the other first starts' in 1.0%, and such a form of another defect in 2.4%. That test covered only neutral states. r²SCAN+rVV10 relaxed the lowest few at each charge in the main cell of 144 sites at Γ, and HSE06, which has no dispersion here, relaxed the lowest few of those, and each charge's shape at the next. r²SCAN+rVV10 also tried HSE06's lowest. rev-vdW-DF2 relaxed only r²SCAN+rVV10's lowest, or failing that HSE06's. Each of these three functionals has its own lattice, which is held. Forces were brought under 0.025 eV/Å. The charges from −2 to +2 were tried. The screened hybrid is a single point on HSE06's structure. It is r²SCAN with a share of exact exchange that follows the sheet's calculated screening, from 11% at short range to 100% at long range. Spin–orbit coupling is only in the values that name it, which are single points with any moment along the normal. Each listed charge's lowest state in the main cell was tested by our DFT code's search for lower electronic states. A charged cell is corrected to a lone defect by our own form of the dielectric-slab correction (after Komsa and others, Phys. Rev. X 4, 031044), with r²SCAN+rVV10's static polarisabilities and the far atoms' potentials.", "lab_check_and_known_error": "This kind missed its lab check for levels, sites and ionisation energies, and passed it for the type of doping. The levels were measured by tunnelling in Mo and W dichalcogenides on substrates, while these sheets are free, and are themselves uncertain by 0.1 to 0.35 eV. With spin–orbit shifts added, HSE06's one-electron levels missed 21 measured depths by 0.30 eV on average (14% of the gap, against a mark of 10%), mostly by being shallower, and ordered 87% of clearly different pairs rightly. Its charge transition levels missed 12 by 0.29 eV (15%), the screened hybrid's by 0.27 (14%), and both ordered only 55% rightly. HSE06 had the measured type of doping in 24 of 26 cases, and the site, shape or spin in 10 of 14, some of them measured on thicker crystals, and two hosts' ionisation energies missed by 3% on average. Before doubtful measurements were set aside those were 25 of 29, 10 of 15 and, for three hosts, 6%. No formation energy was checked against a measurement. In r²SCAN+rVV10, and mostly in Mo and W dichalcogenides, a cell about twice as large moved formation energies and levels by 0.02 eV on average (under 1% of the mean energy or gap), though a shallow carrier's can move by 0.2. In that functional VASP repeated 49 formation energies to 0.02 eV on average (0.7% of their mean size), and 99 levels to under 0.01 eV (0.3% of the gap). In 59 cases from across this kind, a search with three times the starts found an HSE06 state that was over 0.1 eV lower (4% of a typical gap) at 10 of 195 charges, by up to 0.85 eV, though at none in a Mo or W dichalcogenide.", "definitions": "A defect counts as named while its guests stay near their sites and no other atom leaves its own by most of a bond. Other defects of the same atoms, such as swaps, weren't searched in full. Charge transition levels are thermodynamic, between the lowest shapes and spins found at each charge, and include the weakly screened energy of charging a sheet in vacuum. Of the band gaps, only the screened hybrid's and G₀W₀'s have that energy too, so a level just beyond another method's edge (a negative depth) can be inside a free sheet's gap. The screened hybrid's depths can be a few tenths of an eV too large, as its gap is mostly wider than G₀W₀'s and lacks spin–orbit coupling. A substrate or a dielectric would narrow the gap, and make donors and acceptors shallower. A carrier spreads over the cell if its mean weight on the outer half of the atoms is over 60% of that on all. A charge that is only such a carrier isn't counted, and a method that doesn't hold a charge has no value for its levels. A defect that is positive at mid-gap acts as a donor, and one that is negative as an acceptor, while a neutral one may still be a deep trap. There two charges are given where a level lies within 0.1 eV, and a neutral defect's spread carrier counts as given up. The screening length is 2π times the in-plane polarisability. One-electron levels are Kohn–Sham eigenvalues above that method's valence band, aligned by the far atoms with no charge correction. They're among the ten bands on either side of the last filled one, less those that spread over the cell. Without spin or spin–orbit coupling each holds two electrons. HSE06's solid reservoirs have r²SCAN+rVV10's cells, which are scaled to its own minimum unless they hold layers, chains or molecules. In a limit that is rich in one of the host's elements, the monolayer sets the other's, and no further compound is considered. A method in which the monolayer is unstable against its elements has no such limits. Heights count from the bent sheet, and nearest atoms are in Å from the defect's middle, with z along the normal. Moments are Hirshfeld's. A small v is a vacancy.", "notes": ["In HSE06 the level to the charge +2 lies well inside the valence band, and isn't listed.", "In the screened hybrid the charge +1 is stable over less than 0.15 eV, which is within the method's error.", "In the screened hybrid the charge -2 is stable over less than 0.15 eV, which is within the method's error."], "host_values": {"lattice_constants_Å": {"HSE06": [4.091], "r²SCAN+rVV10": [4.064], "rev-vdW-DF2": [4.107]}, "bonds_in_HSE06_Å": {"Ga–Ga": [2.45], "Ga–Te": [2.67]}, "band_gap_eV": {"HSE06": 2.17, "screened hybrid": 2.83, "r²SCAN+rVV10": 1.85, "rev-vdW-DF2": 1.45, "r²SCAN+rVV10 with spin–orbit coupling": 1.71, "G₀W₀ from r²SCAN, on HSE06's structure": 2.87}, "valence_band_from_the_vacuum_eV": {"HSE06": -5.73, "screened hybrid": -6.09, "r²SCAN+rVV10": -5.54, "rev-vdW-DF2": -5.5, "r²SCAN+rVV10 with spin–orbit coupling": -5.41}, "static_screening_length_in_r²SCAN+rVV10_Å": 44.5, "carriers_trapped_by_the_perfect_sheet": {"about": "In the same cells and methods, the sheet with no defect was searched for a pair of holes or of electrons that traps itself, from joined atoms and broken bonds, and in HSE06 for a single carrier, from a few distortions. A positive depth means that they are lower trapped than in the band, and a negative one that the state is metastable. No barrier to trapping was calculated, and none of this was checked against a measurement.", "states": [{"carriers": "a hole", "structure_in_HSE06": "No bond is made or broken. The largest moment is 0.07 μB, on Te.", "transition": "(+1/0)", "above_the_valence_band_eV": {"HSE06": -0.29, "screened hybrid": 0.07}}]}, "formation_energy_eV_per_formula_unit": {"HSE06": -0.93, "r²SCAN+rVV10": -0.72, "rev-vdW-DF2": -0.58}}, "formation_energy_when_neutral_eV": {"from diamond-structure Ge and solid Te (P3_121)": {"HSE06": 2.0, "r²SCAN+rVV10": 2.03, "rev-vdW-DF2": 1.67}, "on the two limits": "They are lower bounds, since a guest's own compounds with the host's elements may form first, which can raise them by several eV.", "Ga-rich, with Ge from diamond-structure Ge": {"HSE06": 1.07, "r²SCAN+rVV10": 1.31, "rev-vdW-DF2": 1.1}, "Te-rich, with Ge from diamond-structure Ge": {"HSE06": 2.0, "r²SCAN+rVV10": 2.03, "rev-vdW-DF2": 1.67}}, "charge_with_the_Fermi_level_at_mid_gap": {"HSE06": "0", "screened hybrid": "0", "r²SCAN+rVV10": "0", "rev-vdW-DF2": "0"}, "charges_stable_within_the_gap": {"HSE06": [0, -1], "screened hybrid": [1, 0, -1, -2]}, "charge_transition_levels": [{"transition": "(+1/0)", "from_the_vacuum_eV": {"HSE06": -5.87, "screened hybrid": -5.9, "r²SCAN+rVV10": -5.8, "rev-vdW-DF2": -5.77, "r²SCAN+rVV10 with spin–orbit coupling": -5.73}, "above_the_valence_band_eV": {"HSE06": -0.14, "screened hybrid": 0.19, "r²SCAN+rVV10": -0.26, "rev-vdW-DF2": -0.27, "r²SCAN+rVV10 with spin–orbit coupling": -0.32}, "below_the_conduction_band_eV": {"HSE06": 2.31, "screened hybrid": 2.65, "r²SCAN+rVV10": 2.11, "rev-vdW-DF2": 1.73, "r²SCAN+rVV10 with spin–orbit coupling": 2.03}, "notes_on_the_results": {"caution": ["In HSE06 and the screened hybrid the perfect sheet's own level for trapped holes is deeper than this one or within 0.2 eV of it, so in this step the defect holds them little better, if at all."]}}, {"transition": "(0/-1)", "from_the_vacuum_eV": {"HSE06": -4.16, "screened hybrid": -4.32, "r²SCAN+rVV10": -4.3, "rev-vdW-DF2": -4.26, "r²SCAN+rVV10 with spin–orbit coupling": -4.3}, "above_the_valence_band_eV": {"HSE06": 1.57, "screened hybrid": 1.77, "r²SCAN+rVV10": 1.24, "rev-vdW-DF2": 1.24, "r²SCAN+rVV10 with spin–orbit coupling": 1.11}, "below_the_conduction_band_eV": {"HSE06": 0.61, "screened hybrid": 1.06, "r²SCAN+rVV10": 0.61, "rev-vdW-DF2": 0.22, "r²SCAN+rVV10 with spin–orbit coupling": 0.6}}, {"transition": "(-1/-2)", "from_the_vacuum_eV": {"HSE06": -3.41, "screened hybrid": -3.38, "r²SCAN+rVV10": -3.4, "rev-vdW-DF2": -3.71, "r²SCAN+rVV10 with spin–orbit coupling": -3.4}, "above_the_valence_band_eV": {"HSE06": 2.32, "screened hybrid": 2.71, "r²SCAN+rVV10": 2.14, "rev-vdW-DF2": 1.79, "r²SCAN+rVV10 with spin–orbit coupling": 2.01}, "below_the_conduction_band_eV": {"HSE06": -0.15, "screened hybrid": 0.13, "r²SCAN+rVV10": -0.29, "rev-vdW-DF2": -0.33, "r²SCAN+rVV10 with spin–orbit coupling": -0.3}}], "agreement_of_the_methods": "HSE06, r²SCAN+rVV10 and rev-vdW-DF2 agree on the sign of the formation energy from the elements, and span 0.36 eV, or 18% of the largest. HSE06, screened hybrid, r²SCAN+rVV10 and rev-vdW-DF2 agree on its charge at mid-gap. From the vacuum, the 4 functionals' (+1/0) levels span 0.13 eV, or 6% of HSE06's gap. From the vacuum, the 4 functionals' (0/-1) levels span 0.16 eV, or 7% of HSE06's gap. From the vacuum, the 4 functionals' (-1/-2) levels span 0.33 eV, or 15% of HSE06's gap.", "states": [{"charge": 1, "method": "HSE06", "net_spin_μB": 1, "structure": "One Ge lies 1.43 Å inwards and 0.06 Å sideways from a site of Te, with 3 Ga at 2.51 Å and 1 Te at 2.71 Å.", "largest_moments_μB": ["Ga 0.15", "Ga 0.15", "Ge 0.13", "Te 0.11", "Te 0.11"], "Bader_charges_e": ["Ge -0.14"], "one_electron_levels_in_the_gap_eV": {"HSE06": ["2.06: up, empty, 50% on Ga, 46% on Te", "0.44: down, empty, 46% on Ga, 42% on Te, 11% on Ge"], "r²SCAN+rVV10 with spin–orbit coupling": ["0.09: empty", "1.63: empty"]}, "charge_correction_eV": 0.67, "nearest_atoms": ["Ge 0.03 -0.01 1.12", "Ga -0.06 -2.52 1.22", "Ga -2.14 1.24 1.34", "Ga 2.15 1.31 1.22", "Te 0.06 -0.03 -1.59", "Ga -2.23 1.29 -1.23", "Ga -0.04 -2.83 -1.21", "Ga 2.44 1.45 -1.21", "Te 2.04 -3.53 2.50", "Te 4.08 0.00 2.50", "Te -2.06 3.60 2.48", "Te -4.14 -0.01 2.48", "Te 2.04 3.60 2.55", "Te -2.09 -3.57 2.55"], "next_states_found": [{"higher_by_eV": {"HSE06": 0.2}, "net_spin_μB": 1, "structure": "One Ge lies 0.76 Å inwards from a site of Te, with 3 Ga at 2.44 (×2) and 2.46 Å."}]}, {"charge": 0, "method": "HSE06", "net_spin_μB": 0, "structure": "One Ge lies 1.32 Å inwards from a site of Te, with 3 Ga at 2.48 Å and 1 Te at 2.71 Å.", "Bader_charges_e": ["Ge -0.19"], "one_electron_levels_in_the_gap_eV": {"HSE06": [], "r²SCAN+rVV10 with spin–orbit coupling": []}, "nearest_atoms": ["Ge 0.00 0.00 1.27", "Ga 0.00 -2.48 1.31", "Ga -2.15 1.24 1.31", "Ga 2.15 1.24 1.31", "Te 0.00 0.00 -1.44", "Ga 0.00 -2.77 -1.13", "Ga -2.40 1.39 -1.13", "Ga 2.40 1.39 -1.13", "Te -2.05 3.59 2.56", "Te 2.08 -3.57 2.56", "Te 4.13 -0.02 2.56", "Te 2.05 3.59 2.56", "Te -4.13 -0.02 2.56", "Te -2.08 -3.57 2.56"], "next_states_found": [{"higher_by_eV": {"HSE06": 0.13}, "net_spin_μB": 0, "structure": "One Ge lies 0.68 Å inwards from a site of Te, with 3 Ga at 2.43 Å."}]}, {"charge": -1, "method": "HSE06", "net_spin_μB": 1, "structure": "One Ge lies 0.26 Å inwards from a site of Te, with 3 Ga at 2.44 Å.", "largest_moments_μB": ["Ge 0.56", "Ga 0.05", "Ga 0.05", "Ga 0.05"], "Bader_charges_e": ["Ge -0.32"], "one_electron_levels_in_the_gap_eV": {"HSE06": ["0.09 (×2): up, filled, 51% on Te, 40% on Ga, 9% on Ge", "0.78: up, filled, 38% on Ge, 34% on Ga, 28% on Te", "0.16 (×2): down, filled, 45% on Te, 41% on Ga, 14% on Ge", "1.96: down, empty, 38% on Ga, 36% on Ge, 26% on Te"], "r²SCAN+rVV10 with spin–orbit coupling": ["0.06 (×2): filled", "0.14: filled", "0.19: filled", "0.65: filled", "1.51: empty"]}, "charge_correction_eV": 0.66, "nearest_atoms": ["Ge 0.00 0.00 2.28", "Ga 0.00 -2.25 1.36", "Ga -1.95 1.13 1.36", "Ga 1.95 1.13 1.36", "Te -2.06 3.56 2.51", "Te 4.11 0.00 2.51", "Te 2.06 3.56 2.51", "Te 2.06 -3.56 2.51", "Te -4.11 0.00 2.51", "Te -2.06 -3.56 2.51", "Ga 0.00 -2.37 -1.12", "Ga -2.05 1.19 -1.12", "Ga 2.05 1.19 -1.12"]}, {"charge": -2, "method": "HSE06", "net_spin_μB": 0, "structure": "One Ge lies 0.31 Å outwards from a site of Te, with 3 Ga at 2.48 Å. Around a taken site of Te, Ga–Ga has closed from 4.09 to 3.48 Å (×3).", "Bader_charges_e": ["Ge -0.23"], "one_electron_levels_in_the_gap_eV": {"HSE06": ["0.11 (×2): filled, 65% on Te, 34% on Ga", "0.39 (×2): filled, 40% on Ga, 40% on Te, 20% on Ge", "0.84: filled, 39% on Ga, 31% on Ge, 29% on Te"], "r²SCAN+rVV10 with spin–orbit coupling": ["0.06 (×2): filled", "0.10 (×2): filled", "0.26 (×2): filled", "0.41 (×2): filled", "0.73 (×2): filled"]}, "charge_correction_eV": 2.67, "nearest_atoms": ["Ge 0.00 0.00 2.88", "Ga 0.00 -2.01 1.43", "Ga -1.74 1.00 1.43", "Ga 1.74 1.00 1.43", "Te 4.08 0.00 2.51", "Te 2.04 -3.54 2.51", "Te 2.04 3.53 2.51", "Te -4.08 0.00 2.51", "Te -2.04 -3.54 2.51", "Te -2.05 3.53 2.51"]}], "lowest_neutral_shapes_of_the_search": [{"method": "r²SCAN+rVV10, roughly, in the small cell", "above_the_lowest_eV": 0.0, "net_spin_μB": 0, "structure": "One Ge lies 0.65 Å inwards from a site of Te, with 3 Ga at 2.41 Å."}, {"method": "r²SCAN+rVV10, roughly, in the small cell", "above_the_lowest_eV": 0.18, "net_spin_μB": 0, "structure": "One Ge lies 1.34 Å inwards from a site of Te, with 3 Ga at 2.47 Å and 1 Te at 2.76 Å."}, {"method": "r²SCAN+rVV10, roughly, in the small cell", "above_the_lowest_eV": 0.23, "net_spin_μB": 0, "structure": "One Ge lies 1.11 Å inwards and 0.32 Å sideways from a site of Te, with 4 Ga at 2.33, 2.46 (×2) and 2.67 Å. Of the host's atoms, these have drawn apart: Ga–Ga from 2.43 to 3.07 Å. The sheet bends by 0.2 Å across the cell."}, {"method": "r²SCAN+rVV10, roughly, in the small cell", "above_the_lowest_eV": 0.67, "net_spin_μB": 2, "structure": "One Ge lies 0.22 Å inwards and 0.09 Å sideways from a site of Te, with 3 Ga at 2.44 and 2.55 (×2) Å."}], "run_times": ["r²SCAN+rVV10 single point in our DFT code (36 atoms): 15 s on 4 vCPUs (AMD EPYC).", "r²SCAN+rVV10 rough relaxations of the search, up to eight in turn, in our DFT code, 19 runs (36 atoms): 30 to 1,627 s each on 4 vCPUs (AMD EPYC 9755).", "relaxations with a learned potential, and not DFT (36 atoms): 4 s on one shared H100.", "r²SCAN+rVV10 single point in our DFT code, 7 runs (144 atoms): 76 to 300 s each on 16 vCPUs (AMD EPYC, AMD EPYC 9755, Intel Xeon 6975P-C).", "r²SCAN+rVV10 relaxation in our DFT code, 12 runs (144 atoms): 214 to 1,465 s each on 16 vCPUs (AMD EPYC 9755, Intel Xeon 6975P-C).", "r²SCAN+rVV10 relaxation in our DFT code, in which at least one calculation stopped for want of memory, 2 runs (144 atoms): 498 to 508 s each on 16 vCPUs (AMD EPYC 9755).", "r²SCAN+rVV10 relaxation in our DFT code, 2 runs (144 atoms): 17 to 22 s each on one H100.", "HSE06 single point in our DFT code (144 atoms): 19 s on one H200.", "HSE06 relaxation in our DFT code, 16 runs (144 atoms): 15 to 40 s each on one H100.", "HSE06 search for a lower electronic state in our DFT code, 6 runs (144 atoms): 48 to 64 s each on one H100.", "r²SCAN+rVV10 search for a lower electronic state in our DFT code, in which at least one calculation stopped for want of memory, 3 runs (144 atoms): 280 to 669 s each on 16 vCPUs (AMD EPYC 9755, Intel Xeon 6975P-C).", "r²SCAN+rVV10 search for a lower electronic state in our DFT code, 3 runs (144 atoms): 18 to 43 s each on one H100.", "screened hybrid single point in our DFT code (144 atoms): 62 s on one H200.", "screened hybrid single point with a search for a lower electronic state in our DFT code, 5 runs (144 atoms): 71 to 170 s each on one H100.", "rev-vdW-DF2 single point in our DFT code (144 atoms): 58 s on 16 vCPUs (AMD EPYC).", "rev-vdW-DF2 relaxation with a search for a lower electronic state in our DFT code, 5 runs (144 atoms): 202 to 614 s each on 16 vCPUs (AMD EPYC 9755).", "r²SCAN+rVV10 spin–orbit single point in our DFT code (144 atoms): 23 s on one H200.", "r²SCAN+rVV10 spin–orbit single point with a search for a lower electronic state in our DFT code, 5 runs (144 atoms): 18 to 64 s each on one H100.", "r²SCAN+rVV10 search for a lower electronic state in our DFT code, 5 runs (144 atoms): 518 to 1,096 s each on 16 vCPUs (AMD EPYC 9755)."]}